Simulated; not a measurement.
{"molecule": "Re(NMe2)", "what": "How (dimethylamido)rhenium ionises, takes up an electron and breaks into ions, in the gas", "formula": "C2H6NRe", "ligands": {"NMe2": "dimethylamido"}, "about": "Each species is calculated as one molecule in vacuum, in its lowest form found. Molecules are chosen to fill series, and some have never been made.", "series": ["The ions of M(NMe2), in the gas", "The ions of ReX, in the gas", "The ions of ReOₙ(NMe2), in the gas", "Ions by the loss of NMe2 from M(NMe2), in the gas", "Ions by the loss of X from ReX, in the gas", "Ions by the loss of NMe2 from ReOₙ(NMe2), in the gas"], "method": {"program": "PySCF 2.15.1, with density fitting. Our own code converges most of its orbitals, by direct minimisation, moves the atoms, and does some of its sums in a faster order.", "structures": "Relaxed in ωB97X-D3(BJ) and def2-TZVP (def2-SVP on C and H past 12 atoms), with core potentials beyond Kr, and with diffuse s and p functions for an anion. Differences of its forces gave the harmonic vibrations. Hirshfeld's charges and spins rest on spherical, spin-restricted Hartree–Fock atoms in their ground configurations, with fractional fillings.", "search": "A neutral's shapes, conformers and spins were searched with the learned potential OrbMol-v2, and then with DFT. Each ion was relaxed in its likely spins, first in def2-SVP, from the neutral's structure, from forms that the potential proposed and, with up to 8 atoms, from stretched and bent ones. NMe2⁺ also started with a hydrogen moved on to the radical's N, O or S. An ion is given in the lowest form that any start reached, even if its bonds changed. Other isomers weren't searched for, and may lie lower.", "energies": "Differences of single points on those structures, with all electrons and scalar relativity (X2C), in x2c-TZVPPall with diffuse s, p and d functions (on H, x2c-TZVPall with a diffuse s). Each electronic state is the lowest found in ωB97X-D3(BJ), and the other methods start from it. Open shells are unrestricted, and so is a singlet where that was found to lower it. The main method is ωB97M-V, whose VV10 term is added after convergence, and B2GP-PLYP is a double hybrid. Each species has the spin that is lowest in ωB97M-V, unless all three other functionals put another lower. PBE0, and r²SCAN more so, tend to spread a hole or an extra electron too widely, which makes such ions too stable. An anion counts only if it holds its electron, in ωB97M-V and at its own structure, since the energy of one that doesn't depends on the basis.", "CCSD(T)": "On BHandHLYP's determinant of the same state, in x2c-QZVPPall with diffuse s to f functions (on H, x2c-TZVPPall with diffuse s and p). The empty orbitals are cut to the natural ones with fillings over about 10⁻⁴, and MP2 adds the rest. The valence is correlated, with the outer core of groups 1 to 12 and the filled d shell of groups 13 and 14. It isn't extrapolated to a complete basis.", "shared_terms": "Every method's value includes the same spin–orbit shift, from two-component X2C with Boettger's screening, in a split-valence basis, with 30% exact and 70% non-collinear Slater exchange, whose spin part is scaled where a transition metal's spin would otherwise change. In tests that scaling itself lowered a state by up to 0.14 eV (2% of an ionisation energy), and which states had it isn't recorded. The shift can also miss much of a degenerate level's lowering, which matters most in small radicals of heavy metals. Adiabatic values and thresholds are for 0 K, with the same unscaled zero-point energies. Vertical ones have none. An affinity is positive where the anion lies below the neutral.", "neutrals_whose_search_was_refined_in_PBE0-D3(BJ)_in_dft": ["NMe2"]}, "checks_against_measurements": ["On 24 measured vertical ionisation energies of transition metals' compounds (d⁰ and d¹⁰ halides and oxides, metallocenes and two carbonyls), ωB97M-V is off by a mean of 0.22 eV (2.3%), which passes the limit of 5% that was set beforehand, as do its trends. It had no case like this one, so this counts as unchecked.", "On 23 measured adiabatic ionisation energies of transition metals' compounds (small oxides, carbonyls, Cp compounds and three monofluorides), ωB97M-V is off by a mean of 0.22 eV (2.9%), which passes the limit of 5% that was set beforehand, as do its trends. It had no case like this one, so this counts as unchecked.", "On 36 measured adiabatic electron affinities of transition metals' compounds (mostly oxides and carbonyls, with only two halides), ωB97M-V is off by a mean of 0.20 eV (9.8%), which passes the limit of 12% that was set beforehand, as do its trends. It had no case like this one, so this counts as unchecked.", "On 14 measured vertical detachment energies (two thirds of them of metal halides' closed-shell anions), ωB97M-V is off by a mean of 0.13 eV (2.7%), but that is too few to judge. It gave no value for 1 more. Its mean signed error is -2.0%, and its largest is 0.22 eV. Its differences between related molecules are 17% off, and 5 of the 5 that are clearly not zero have the right sign. The other methods' mean errors are PBE0-D3(BJ) 11.1% on 14, r²SCAN-D4 15.0% on 14, B2GP-PLYP-D3(BJ) 5.4% on 14, CCSD(T) 1.2% on 14.", "On 16 measured thresholds of dissociative ionisation (of halomethanes, three hydrides and three carbonyls), ωB97M-V is off by a mean of 0.25 eV (2.1%), which passes the limit of 3% that was set beforehand, as do its trends. It had no case like this one, so this counts as unchecked.", "Vertical affinities and the other thresholds have no check of their own."], "check_of_the_search": "120 of these molecules, of up to 25 atoms, were drawn at random and calculated again from other starts, with twice the search. Of 63 main-group ones, 59 kept their ionisation energies and adiabatic affinity within 0.05 eV (about 0.5% of an ionisation energy), and in 1 a value changed by over 0.2 eV or only one search found the ion. Of 57 with a transition metal, 54 kept their ionisation energies and adiabatic affinity within 0.05 eV (about 0.5% of an ionisation energy), and in none a value changed by over 0.2 eV or only one search found the ion.", "check_in_a_second_code": "Psi4 1.11 repeated ωB97M-V's single points for 56 small molecules drawn at random, from its own first guess and with no search for the electronic state. Of 99 adiabatic ionisation energies and affinities, 88 agree within 0.02 eV (about 0.2% of an ionisation energy, or 1% of an affinity), and 9 differ by over 0.1 eV. In 8 of those Psi4's total energies are the higher, as they would be if it stopped in a higher state. The median difference is 0.3 meV. ", "doubts": ["Some of these results are doubtful; see the notes after them."], "ionisation": {"vertical_ionisation_energy": {"eV": {"ωB97M-V": 6.98, "PBE0-D3(BJ)": 6.56, "r²SCAN-D4": 6.46, "B2GP-PLYP-D3(BJ)": 6.79, "CCSD(T)": 6.83}, "agreement": "They agree on its sign, and span 0.52 eV (7% of ωB97M-V's).", "of_which_eV": {"spin–orbit": 0.04}}, "adiabatic_ionisation_energy": {"eV": {"ωB97M-V": 6.95, "PBE0-D3(BJ)": 6.53, "r²SCAN-D4": 6.43, "B2GP-PLYP-D3(BJ)": 6.76, "CCSD(T)": 6.81}, "agreement": "They agree on its sign, and span 0.52 eV (7% of ωB97M-V's).", "of_which_eV": {"zero-point": 0.01, "spin–orbit": 0.04}}, "the_ion's_relaxation_from_the_neutral's_structure_in_ωB97M-V_eV": -0.03, "the_orbital_that_is_emptied_in_ωB97M-V": {"percent_on": {"Re 6s": 78, "Re 5d": 19}, "rms_radius_Å": 1.8, "without_that_electron_it_is_a": "sextet"}}, "attachment": {"vertical_electron_affinity": {"eV": {"ωB97M-V": 0.4, "PBE0-D3(BJ)": 0.48, "r²SCAN-D4": 0.5, "B2GP-PLYP-D3(BJ)": 0.37, "CCSD(T)": 0.53}, "agreement": "They agree on its sign, and span 0.16 eV (40% of ωB97M-V's).", "of_which_eV": {"spin–orbit": -0.01}}, "adiabatic_electron_affinity": {"eV": {"ωB97M-V": 0.64, "PBE0-D3(BJ)": 0.65, "r²SCAN-D4": 0.67, "B2GP-PLYP-D3(BJ)": 0.57, "CCSD(T)": 0.78}, "agreement": "They agree on its sign, and span 0.21 eV (33% of ωB97M-V's).", "of_which_eV": {"zero-point": 0.04, "spin–orbit": -0.07}}, "anion's_vertical_detachment_energy": {"eV": {"ωB97M-V": 0.68, "PBE0-D3(BJ)": 0.72, "r²SCAN-D4": 0.73, "B2GP-PLYP-D3(BJ)": 0.66, "CCSD(T)": 0.8}, "agreement": "They agree on its sign, and span 0.14 eV (21% of ωB97M-V's).", "of_which_eV": {"spin–orbit": -0.35}}, "the_ion's_relaxation_from_the_neutral's_structure_in_ωB97M-V_eV": -0.26, "the_extra_electron's_orbital_in_the_relaxed_anion_in_ωB97M-V": {"percent_on": {"Re 5d": 33, "Re 6s": 21, "N 2p": 12, "N 2s": 6, "beyond the free atoms' filled and partly filled shells": 25}, "rms_radius_Å": 2.1, "without_that_electron_it_is_a": "quintet"}}, "breaking": {"a_threshold_is": "The least energy that an electron has to bring, for two parts at rest in their lowest forms. An ion can appear later than that, since no barrier or rate of breaking is calculated, and attachment happens only at the molecule's resonances, which aren't calculated either. A negative threshold means that the step gives out energy. To break a bond into neutrals or an ion pair, an electron usually has to excite the molecule first, which can take several eV more than the energy given. Only the breaks that are listed were calculated, and another, such as one within a ligand or the loss of H2 or HX, may need less.", "breaks": [{"parts": [{"species": "Re", "name": "rhenium atom", "spins": {"Re": "sextet", "Re⁺": "septet"}, "in_ωB97M-V_eV": {"adiabatic ionisation energy": 7.96}, "notes": ["No form of Re⁻ was found that holds its electron and lies less than 1 eV above Re, in ωB97X-D3(BJ) and without zero-point energy."]}, {"species": "NMe2", "name": "dimethylaminyl radical", "spins": {"NMe2": "doublet", "NMe2⁺": "singlet", "NMe2⁻": "singlet"}, "in_ωB97M-V_eV": {"adiabatic ionisation energy, to NMe2⁺ (rearranged)": 5.76, "adiabatic electron affinity": 0.47}, "notes": ["NMe2⁺ has 1 stretched or broken C–H bond (1.97 Å) and 1 new N–H contact at a bonding distance (1.02 Å).", "In the search's def2-SVP, the lowest form with the neutral's bonds is a triplet 3.2 eV higher, which may not be a minimum."]}], "thresholds": [{"bond dissociation energy at 0 K": "Re(NMe2) → Re + NMe2", "eV": {"ωB97M-V": 2.17, "PBE0-D3(BJ)": 2.3, "r²SCAN-D4": 2.4, "B2GP-PLYP-D3(BJ)": 2.33, "CCSD(T)": 2.12}, "agreement": "They agree on its sign, and span 0.28 eV (13% of ωB97M-V's).", "of_which_eV": {"zero-point": -0.1, "spin–orbit": 0.16}}, {"dissociative ionisation": "e⁻ + Re(NMe2) → Re⁺ + NMe2 + 2 e⁻", "eV": {"ωB97M-V": 10.14, "PBE0-D3(BJ)": 9.81, "r²SCAN-D4": 9.75, "B2GP-PLYP-D3(BJ)": 10.17, "CCSD(T)": 9.83}, "agreement": "They agree on its sign, and span 0.42 eV (4% of ωB97M-V's).", "of_which_eV": {"zero-point": -0.1, "spin–orbit": 0.19}, "dissociation_energy_of_Re(NMe2)⁺_into_these_in_ωB97M-V_eV": 3.18}, {"dissociative ionisation": "e⁻ + Re(NMe2) → Re + NMe2⁺ (rearranged) + 2 e⁻", "eV": {"ωB97M-V": 7.93, "PBE0-D3(BJ)": 8.19, "r²SCAN-D4": 8.39, "B2GP-PLYP-D3(BJ)": 8.06, "CCSD(T)": 7.85}, "agreement": "They agree on its sign, and span 0.54 eV (7% of ωB97M-V's).", "of_which_eV": {"zero-point": 0.05, "spin–orbit": 0.16}, "dissociation_energy_of_Re(NMe2)⁺_into_these_in_ωB97M-V_eV": 0.98}, {"dissociative attachment": "e⁻ + Re(NMe2) → Re + NMe2⁻", "eV": {"ωB97M-V": 1.71, "PBE0-D3(BJ)": 1.9, "r²SCAN-D4": 2.0, "B2GP-PLYP-D3(BJ)": 1.87, "CCSD(T)": 1.61}, "agreement": "They agree on its sign, and span 0.39 eV (23% of ωB97M-V's).", "of_which_eV": {"zero-point": -0.17, "spin–orbit": 0.16}, "dissociation_energy_of_Re(NMe2)⁻_into_these_in_ωB97M-V_eV": 2.35}, {"ion pair": "e⁻ + Re(NMe2) → Re⁺ + NMe2⁻ + e⁻", "eV": {"ωB97M-V": 9.67, "PBE0-D3(BJ)": 9.41, "r²SCAN-D4": 9.35, "B2GP-PLYP-D3(BJ)": 9.71, "CCSD(T)": 9.32}, "agreement": "They agree on its sign, and span 0.39 eV (4% of ωB97M-V's).", "of_which_eV": {"zero-point": -0.17, "spin–orbit": 0.19}}]}], "notes": ["In ωB97M-V the lowest dissociative ionisation here is e⁻ + Re(NMe2) → Re + NMe2⁺ (rearranged) + 2 e⁻, at 7.93 eV. It's the lowest in the other methods too.", "Of the thresholds given, the lowest whose ion keeps its own bonds is e⁻ + Re(NMe2) → Re⁺ + NMe2 + 2 e⁻, at 10.14 eV."]}, "structures": [{"species": "Re(NMe2)", "spin": "quintet", "⟨S²⟩_in_ωB97M-V": 6.04, "spins_relaxed": ["singlet", "triplet", "quintet", "septet"], "starts_relaxed": {"by the learned potential": 64, "by DFT": 4}, "in_ωB97X-D3(BJ)": {"parts": [{"part": "Re", "count": 1, "Hirshfeld_charge_e": 0.08, "Hirshfeld_spin": 3.75}, {"part": "NMe2", "count": 1, "distances_Å": {"Re–N": 1.905}, "Hirshfeld_charge_e": -0.08, "Hirshfeld_spin": 0.25}], "zero_point_energy_eV": 2.214, "atoms_Å": "Re 0.000 0.000 0.000; C 1.622 2.453 -0.249; N 0.862 1.423 -0.927; C 0.823 1.555 -2.369; H 1.200 3.447 -0.448; H 1.607 2.288 0.830; H 2.669 2.452 -0.579; H 0.236 0.747 -2.810; H 1.834 1.513 -2.796; H 0.365 2.509 -2.663"}}, {"species": "Re(NMe2)⁺", "spin": "sextet", "⟨S²⟩_in_ωB97M-V": 8.76, "spins_relaxed": ["doublet", "quartet", "sextet"], "electronic_energies_of_other_low_spins_over_this_one_eV": {"quartet": {"ωB97M-V": -0.01, "PBE0-D3(BJ)": 0.32, "r²SCAN-D4": 0.29, "B2GP-PLYP-D3(BJ)": 0.2}}, "starts_relaxed": {"by the learned potential": 30, "by DFT": 6}, "in_ωB97X-D3(BJ)": {"parts": [{"part": "Re", "count": 1, "Hirshfeld_charge_e": 0.8, "Hirshfeld_spin": 4.56}, {"part": "NMe2", "count": 1, "distances_Å": {"Re–N": 1.877}, "Hirshfeld_charge_e": 0.2, "Hirshfeld_spin": 0.44}], "zero_point_energy_eV": 2.223, "atoms_Å": "Re 0.000 0.000 0.000; C 1.594 2.440 -0.217; N 0.842 1.403 -0.919; C 0.776 1.517 -2.374; H 1.148 3.420 -0.410; H 1.581 2.263 0.862; H 2.634 2.441 -0.553; H 0.193 0.695 -2.800; H 1.783 1.480 -2.799; H 0.297 2.459 -2.654"}}, {"species": "Re(NMe2)⁻", "spin": "sextet", "⟨S²⟩_in_ωB97M-V": 8.78, "spins_relaxed": ["doublet", "quartet", "sextet"], "electronic_energies_of_other_low_spins_over_this_one_eV": {"quartet": {"ωB97M-V": 0.53, "PBE0-D3(BJ)": 0.45, "r²SCAN-D4": 0.42, "B2GP-PLYP-D3(BJ)": 0.49}}, "starts_relaxed": {"by the learned potential": 24, "by DFT": 5}, "in_ωB97X-D3(BJ)": {"parts": [{"part": "Re", "count": 1, "Hirshfeld_charge_e": -0.55, "Hirshfeld_spin": 4.78}, {"part": "NMe2", "count": 1, "distances_Å": {"Re–N": 2.073}, "Hirshfeld_charge_e": -0.45, "Hirshfeld_spin": 0.22}], "zero_point_energy_eV": 2.17, "atoms_Å": "Re 0.000 0.000 0.000; C 1.691 2.593 -0.353; N 0.944 1.552 -0.999; C 0.929 1.724 -2.423; H 1.274 3.601 -0.555; H 1.690 2.449 0.732; H 2.749 2.623 -0.684; H 0.357 0.922 -2.900; H 1.948 1.712 -2.862; H 0.470 2.686 -2.729"}}], "notes_on_the_results": {"doubts": ["ωB97M-V is 0.35 eV from CCSD(T) for e⁻ + Re(NMe2) → Re⁺ + NMe2⁻ + e⁻, so the main value is unsure.", "The spin–orbit shift, which is only rough for a transition metal's ions, is 0.35 eV for the anion's vertical detachment energy.", "The quartet of Re(NMe2)⁺ lies too close to its sextet to be sure of its spin."]}, "run_times": ["search over shapes, conformers and spins, with the learned potential OrbMol-v2 (10 atoms): 25 s on 4 vCPUs (AMD EPYC).", "ωB97X-D3(BJ) relaxations of a neutral species, with its vibrations, and its single points in four functionals and with spin–orbit coupling, and its ions at that structure, its Hartree–Fock orbitals and its dipole in small fields, in PySCF, 3 runs (1 to 10 atoms): 132 to 1,908 s each on 4 vCPUs (AMD EPYC).", "CCSD(T) in a quadruple-zeta basis, in PySCF, 6 runs (10 atoms): 364 to 869 s each on 16 vCPUs (AMD EPYC).", "search over the ions' shapes, conformers and spins, with the learned potential OrbMol-v2, 2 runs (9 to 10 atoms): 24 to 78 s each on 4 vCPUs (AMD EPYC).", "ωB97X-D3(BJ) relaxations of a cation, with its vibrations, and its single points in four functionals and with spin–orbit coupling, in PySCF, 3 runs (1 to 10 atoms): 45 to 621 s each on 4 vCPUs (AMD EPYC, Intel Xeon).", "ωB97X-D3(BJ) relaxations of an anion, with its vibrations, and its single points in four functionals and with spin–orbit coupling, in PySCF, 2 runs (9 to 10 atoms): 236 to 865 s each on 4 vCPUs (AMD EPYC).", "CCSD(T) in a quadruple-zeta basis, in PySCF, 5 runs (1 to 9 atoms): 42 to 250 s each on 4 vCPUs (AMD EPYC, Intel Xeon).", "ωB97X-D3(BJ) relaxations of an anion, in PySCF (1 atoms): 19 s on 4 vCPUs (AMD EPYC)."]}